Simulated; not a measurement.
{"formula": "Cr4ZnGaC2", "space_group": "P-6m2", "property": "Bader charges", "method": {"name": "r²SCAN, with Bader's analysis of the density", "program": "our DFT code", "known_error": "In our tests on over 100 crystals, our DFT code's and VASP's mean charges of an element differed by 0.01 e in the median, and by about 0.3 e at most, in perchlorates, where our DFT code's match a calculation with all the electrons."}, "notes": ["A Bader charge is not an oxidation state: in a salt it's usually smaller, and in an alloy it also counts how the atoms share the space.", "Our own script averages the atoms' charges, and gives any maximum of the density on a bond between two like atoms of a non-metal or metalloid to those atoms.", "Electrons between the atoms, as in an electride, count as an atom's unless the density has a maximum there.", "The remaining notes are on the crystal's structure and ground state.", "r²SCAN puts the magnetic metals Cr, Fe and Co too low in energy beside many of their compounds, so one that has been made can seem unstable, most of all where that element is among its competing phases.", "r²SCAN can give a metal moments that are too large, or that the real one lacks, and can choose the wrong order."], "caution": "The crystal's structure or ground state is in some doubt; see the notes after the results.", "values": {"mean_charges_e": {"Cr": 1.02, "Zn": -0.42, "Ga": -0.47, "C": -1.6}, "mean_basin_volumes_Å3": {"Cr": 10.0, "Zn": 17.5, "Ga": 17.8, "C": 10.1}}, "structure": {"cell": {"a": 2.955, "c": 12.641}, "sites": [["Cr", "2g", 0, 0, 0.3347], ["Cr", "2h", "1/3", "2/3", 0.1701], ["Zn", "1a", 0, 0, 0], ["Ga", "1d", "1/3", "2/3", 0.5], ["C", "2i", "2/3", "1/3", 0.2526]], "relaxed_in": "r²SCAN", "starting_structure": "a calculated one, made by putting other elements into a structure from the Materials Project or the Crystallography Open Database and relaxing it with the learned potential PET-OMat"}, "ground_state": {"method": "r²SCAN", "program": "our DFT code", "energy_above_hull_meV_per_atom": 39, "magnetic_order": "ferrimagnetic", "kind_of_order_is_decided_in_this_method": false}, "notes_on_the_results": {"notes": ["The remaining notes are on the crystal's structure and ground state.", "The magnetic order is undecided, since the lowest states are too close to rank with confidence."]}, "run_times": {"this_property": ["Our DFT code, r²SCAN single point with Bader charges (8 atoms, 1,296 k-points, spin-polarised): 79 s on 4 vCPUs (AMD EPYC)."]}}